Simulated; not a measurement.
{"formula": "BaAg6As2", "space_group": "P4/mmm", "property": "electric field gradients and quadrupole couplings", "method": {"name": "r²SCAN", "program": "dft", "known_error": "In our tests on 74 crystals, 83 quadrupole couplings of various elements lay typically 10% from the measured ones, and within 25% four times in five, though small ones can be far off."}, "notes": ["The gradients are for atoms at rest. Vzz is the tensor's principal value of largest size. A coupling is the size of eQVzz/h, for the isotope's tabulated quadrupole moment Q (Stone, IAEA, INDC(NDS)-0833, 2021). A site's number counts its element's sites in the structure's order."], "caution": "Some of these results are doubtful; see the notes after them.", "structure": {"cell": {"a": 4.452, "c": 9.566}, "sites": [["Ba", "1a", 0, 0, 0], ["Ag", "1b", 0, 0, 0.5], ["Ag", "1d", 0.5, 0.5, 0.5], ["Ag", "4i", 0, 0.5, 0.3114], ["As", "2h", 0.5, 0.5, 0.1588]], "relaxed_in": "r²SCAN", "starting_structure": "a calculated one, made by putting other elements into a structure from the Materials Project or the Crystallography Open Database and relaxing it with the learned potential PET-OMat"}, "values": {"sites": {"Ba": {"Vzz_1e21_V_per_m2": 1.43, "asymmetry": 0.0, "isotope": "137Ba", "quadrupole_coupling_size_MHz": 8.15, "highest_NQR_line_MHz": 4.08}, "Ag1": {"Vzz_1e21_V_per_m2": 3.62, "asymmetry": 0.0}, "Ag2": {"Vzz_1e21_V_per_m2": -0.45, "asymmetry": 0.0}, "Ag3": {"Vzz_1e21_V_per_m2": 7.7, "asymmetry": 0.92}, "As": {"Vzz_1e21_V_per_m2": 19.8, "asymmetry": 0.0, "Vzz_axis": "along c", "isotope": "75As", "quadrupole_coupling_size_MHz": 149, "highest_NQR_line_MHz": 74.3}}}, "ground_state": {"method": "r²SCAN", "program": "dft", "energy_above_hull_meV_per_atom": 24, "magnetic_order": "none"}, "notes_on_the_results": {"notes": ["By Löwdin's projections, As's p orbital along the axis of Vzz holds 1.13 electrons, and the two across it 1.42 each on average. These counts move charge from anions to cations, so they compare only between sites with like neighbours, and to about 0.03 electron. In our tests such counts followed large changes of a gradient, but not always those of about 10%.", "At Ba, Ag1, Ag2 and Ag3, a coarser mesh of k-points may change the gradient by up to a quarter, or by 0.04 × 10²¹ V/m² where it is small.", "Where the asymmetry is near 1, Vzz's sign and axis say little."]}, "run_times": {"this_property": ["r²SCAN single point with electric field gradients (9 atoms, 1,944 k-points): 18 s on 16 vCPUs (AMD EPYC).", "r²SCAN single point with electric field gradients (9 atoms, 968 k-points): 29 s on 4 vCPUs (AMD EPYC).", "r²SCAN single point (9 atoms, 486 k-points): 30 s on 4 vCPUs (AMD EPYC).", "Together these used 8.7 vCPU-minutes."]}}